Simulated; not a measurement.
{"formula": "Yb2Cu(BO3)2", "space_group": "C2/m", "property": "plasma frequency and Fermi velocity", "method": {"name": "r²SCAN", "program": "The DFT code and BoltzTraP2 26.3.1", "known_error": "In our tests on 28 metals, its plasma frequencies missed the measured ones by 13% in the median and were mostly too high, most of all in the magnets Fe and FeSn, at 1.7 and 2.6 times the measured."}, "notes": ["BoltzTraP2 interpolated the bands from 1313 irreducible k-points. The sums over the Fermi surface are at 300 K, without spin–orbit coupling. The plasma frequency is Drude's, unscreened. All electrons are taken to have one mean free path λ, which isn't calculated. Correlations that make electrons heavier are left out.", "These are the figures of the magnetic order that is given, and can change much with that order.", "The remaining notes are on the crystal's structure and ground state.", "r²SCAN binds trivalent Yb too weakly, by about 0.6 eV for each Yb atom beyond its usual error, and divalent YbCl₂ by 0.4, in our tests against measurement. It also puts Yb's filled 4f levels too high, which narrows the gap of a compound of divalent Yb or closes it. r²SCAN binds monovalent Cu in oxides too weakly against divalent Cu and the metal, by about 0.1 eV for each Cu atom in our test against measurement. So it makes Cu₂O unstable against CuO and Cu, though the real one is stable.", "r²SCAN can give a metal moments that are too large, or that the real one lacks, and can choose the wrong order."], "caution": "The crystal's structure or ground state is in some doubt; see the notes after the results.", "structure": {"cell": {"a": 9.228, "b": 4.936, "c": 5.702, "beta": 114.77}, "sites": [["Yb", "4i", 0.2012, 0, 0.7], ["Cu", "2a", 0, 0, 0], ["B", "4i", 0.4853, 0, 0.2581], ["O", "4i", 0.3232, 0, 0.1491], ["O", "8j", 0.0729, 0.2627, 0.3133]], "relaxed_in": "r²SCAN", "starting_structure": "a calculated one from the Alexandria database"}, "values": {"plasma_frequency_eV": 0.55, "rms_fermi_velocity_1e5_m_per_s": 0.28, "resistivity_times_mean_free_path_1e-16_ohm_m2": 60.0, "lowest_plasma_frequency_eV": 0.31, "highest_plasma_frequency_eV": 0.79, "resistivity_times_mean_free_path_along_best_axis_1e-16_ohm_m2": 36.1, "resistivity_times_mean_free_path_along_worst_axis_1e-16_ohm_m2": 166, "spin_polarisation_of_current_percent": -100}, "ground_state": {"method": "r²SCAN", "program": "dft", "energy_above_hull_meV_per_atom": 211, "magnetic_order": "ferromagnetic", "kind_of_order_is_decided_in_this_method": false}, "notes_on_the_results": {"notes": ["The plasma frequency is 0.79 eV along b, 0.43 at 9° from a and 0.31 at 9° from the normal to the ab plane, with a root mean square of 0.55.", "The resistivity times λ is 36.1 × 10⁻¹⁶ Ω m² along b, 61.5 at 6° from a and 166 at 6° from the normal to the ab plane, with a harmonic mean of 60.0.", "The mean plasma frequency is 0.00 eV for the majority spin and 0.55 eV for the minority spin, which add in squares. In these sums the two spins have 0.00 and 1.55 states per eV and atom. With one relaxation time, the current's spin polarisation is 100%, in favour of the minority spin.", "The remaining notes are on the crystal's structure and ground state.", "The magnetic order is undecided, since the lowest states are too close to rank with confidence.", "The ground state's Fermi level lies about 0.1 eV below a gap of about 1.6 eV, with 1 hole between them for every 11 atoms.", "With an open 4f shell on Yb, the crystal may really have a gap: in our tests r²SCAN left none in NaYbS₂, to which HSE06 gave 2.2 eV."]}, "run_times": {"this_property": ["r²SCAN single point with band energies, 6 runs (11 atoms, 800 k-points, spin-polarised): from 24 s (bands at 320 k-points) to 54 s (bands at 656 k-points) on 16 vCPUs, summing to 3.9 min.", "BoltzTraP2, band interpolation and Boltzmann transport, 3 runs (11 atoms, 5 bands): from 5 s (189 irreducible k-points) to 13 s (1,313 irreducible k-points) on 4 vCPUs (AMD EPYC), summing to 23 s.", "Together these used 63 vCPU-minutes."]}}